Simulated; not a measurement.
{"formula": "BaGe4O9", "space_group": "P321", "property": "effective masses", "method": {"name": "r²SCAN without spin–orbit coupling or phonons, as the bare bands' conductivity masses, averaged over each edge's carriers at 300 K", "program": "The DFT code and BoltzTraP2 26.3.1", "known_error": "We have no test on bands as narrow as its holes', whose masses depend strongly on the functional, and whose real carriers often hop as small polarons, while in our tests the electrons' masses of 12 semiconductors were 8% off HSE06's."}, "notes": ["A carrier's mass is the harmonic mean over directions.", "The distance to the next band is the least at one k-point, among the states within 0.1 eV of the edge.", "Values are capped at 50 mₑ. A heavier mass is only rough, and the interpolation's noise can make it far too light.", "The remaining notes are on the crystal's structure and ground state.", "The gap in r²SCAN is typically 20 to 30% too narrow, by our tests."], "structure": {"cell": {"a": 11.649, "c": 4.755}, "sites": [["Ba", "3e", 0.332, 0, 0], ["Ge", "1a", 0, 0, 0], ["Ge", "2d", "1/3", "2/3", 0.1011], ["Ge", "3f", 0.821, 0, 0.5], ["Ge", "6g", 0.1498, 0.6625, 0.5916], ["O", "3f", 0.5179, 0, 0.5], ["O", "6g", 0.0636, 0.1519, 0.2352], ["O", "6g", 0.1115, 0.7868, 0.6916], ["O", "6g", 0.182, 0.5885, 0.8753], ["O", "6g", 0.2501, 0.5137, 0.3256]], "relaxed_in": "r²SCAN", "starting_structure": "a calculated one from the Materials Project"}, "values": {"electron_mass_mₑ": 0.39, "electron_masses_by_direction_mₑ": {"in the ab plane": 0.4, "along c": 0.38}, "electron_density_of_states_mass_mₑ": 0.39, "effective_density_of_conduction_states_at_300_K_per_cm3": 6e+18, "conduction_bottom_at": "Γ", "distance_to_the_next_conduction_band_eV": 1.54, "hole_mass_mₑ": 4.9, "hole_masses_by_direction_mₑ": {"in the ab plane": "over 50", "along c": 1.7}, "hole_density_of_states_mass_mₑ": 12, "effective_density_of_valence_states_at_300_K_per_cm3": 1e+21, "valence_top_at": "Γ", "distance_to_the_next_valence_band_eV": 0.0}, "ground_state": {"method": "r²SCAN", "program": "dft", "energy_above_hull_meV_per_atom": 0, "magnetic_order": "none"}, "notes_on_the_results": {"notes": ["Holes, whose edge lies at Γ: 54 mₑ in the ab plane and 1.73 along c, with a harmonic mean of 4.87. Their density-of-states mass, with all bands and valleys, is 11.8 mₑ. At the edge's own wavevector, the next band lies 0.05 eV lower. Among the states within 0.1 eV of the edge, that vertical distance falls to zero.", "The remaining notes are on the crystal's structure and ground state.", "The crystal's relaxation began in space group P3 with 42 atoms in the primitive cell, and ended within 0.03 Å of the higher symmetry of space group P321."]}, "run_times": {"this_property": ["r²SCAN single point with band energies, 6 runs (42 atoms, 20 k-points): from 23 s (bands at 22 k-points) to 2.5 min (bands at 320 k-points) on 16 vCPUs, summing to 8.1 min.", "BoltzTraP2, band interpolation and Boltzmann transport (42 atoms, 13 bands, 474 irreducible k-points): 11 s on 4 vCPUs (AMD EPYC).", "Together these used 2.2 vCPU-hours."]}}